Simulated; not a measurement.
{"formula": "Gd2WO6", "space_group": "P2_12_12_1", "property": "lattice thermal conductivity", "of": {"temperature_K": 600}, "method": {"name": "the phonons' Boltzmann equation with three-phonon, four-phonon and isotope scattering but none by spins, and wave-like tunnelling between branches, on forces from r²SCAN", "program": "The DFT code, phono3py 4.13 and FourPhonon 1.3, with our own scripts for the force constants", "known_error": "In our test of r²SCAN near 300 K on 7 crystals with such strongly damped phonons, it was typically a factor of 1.4 from the measured value, and mostly too low. None of those was a metal or a magnet, or held hydrogen."}, "notes": ["The crystal is taken as perfectly ordered, and any mixing of its elements on one kind of site, as in a solid solution, would usually lower the conductivity, and greatly if their masses differ widely.", "The conductivity is a mean over directions, for the perfect lattice as it is at 0 K, whether or not that survives to this temperature.", "The force constants were fitted to the forces in 70 randomly displaced supercells, with Born charges found by perturbation theory with PBEsol+U, on the crystal as relaxed in that.", "The forces are those of the antiferromagnetic state that was calculated, at 0 K. Heat that the spins carry is left out, and so is their scattering of phonons. That scattering would lower the lattice's part, above all where the spins are disordered. In our test at 300 K, MnF₂, MnO and MnTe, and NiO and Fe₂O₃ with a U, came out at 0.7 to 1.4 times their measured conductivities, but Cr₂O₃ at 3.4 times.", "The strongest bonds set the cubic forces' share, which says little of a loosely held atom.", "The carriers' medians are weighted by the heat that each mode carries, and that of the free path needn't be the product of the other two. These medians follow whichever modes still carry the heat, so more scattering can raise them.", "Branches are counted from the lowest at each wavevector.", "The phonons' mesh has 175 wavevectors, and a listed mode's share of the heat is that of all its equivalent wavevectors together. The modes nearest Γ also stand for the longer waves that the mesh misses, so their shares, and those of the lowest frequencies, depend on the mesh.", "Tunnelling between branches is in the conductivity, and is left out of the shares of the heat and of the medians. Tunnelling isn't calculated again for any figure in grains, with one isotope or without four-phonon scattering.", "The grains' walls are taken to scatter every phonon.", "The heat capacity and the diffusivity too are the vibrations' alone.", "Wavevectors q are in the reciprocal axes of the conventional cell.", "The values leave out spin–orbit coupling.", "The remaining notes are on the crystal's structure and ground state.", "A real form can lie above another if it is made at high pressure or temperature. DFT can also misrank two forms, as r²SCAN puts rutile above anatase, and hcp Co above bcc.", "In a wide-gap oxide of Ti, V, Nb, Ta, Mo or W, the gap in r²SCAN is typically 0 to 15% below the measured edge of absorption, by our tests.", "r²SCAN can choose the wrong magnetic order, or give one to a crystal that really has none."], "caution": "Some of these results are doubtful; see the notes after them.", "values": {"conductivity_W_per_m_K": 1.8, "conductivity_by_axis_W_per_m_K": {"a": 1.8, "b": 1.8, "c": 1.9}, "isotopically_pure_conductivity_W_per_m_K": 1.9, "conductivity_in_100_nm_grains_W_per_m_K": 1.5, "lattice_thermal_diffusivity_mm2_per_s": 0.65, "isochoric_heat_capacity_MJ_per_m3_K": 2.86, "heat_carriers": {"median_free_path_nm": 22, "median_speed_km_per_s": 2.4, "median_lifetime_ps": 8.2, "percent_of_heat_capacity_that_carries_half_the_heat": 0.36}, "frequency_below_which_heat_is_carried_cm-1": {"50%": 43, "90%": 113}, "percent_of_heat_by_frequency_cm-1": {"0 to 20": 8, "20 to 40": 38, "40 to 60": 30, "60 to 80": 8, "80 to 100": 4, "100 to 120": 3, "120 to 140": 2, "140 to 160": 1, "160 to 180": 1, "180 to 200": 0, "over 200": 5}, "percent_of_heat_by_branch": {"1": 27, "2": 26, "3": 22, "4": 3, "5": 3, "6": 2, "7 to 108": 17}, "modes_that_carry_the_most_heat": [{"branch": 3, "at": "q = (0, 0, 1/5)", "equivalent_wavevectors": 2, "frequency_cm-1": 34, "speed_km_per_s": 4.9, "lifetime_ps": 16, "percent_of_heat": 4.7}, {"branch": 3, "at": "q = (0, 1/5, 0)", "equivalent_wavevectors": 2, "frequency_cm-1": 38, "speed_km_per_s": 5.0, "lifetime_ps": 13, "percent_of_heat": 4.5}, {"branch": 3, "at": "q = (1/7, 0, 0)", "equivalent_wavevectors": 2, "frequency_cm-1": 47, "speed_km_per_s": 4.9, "lifetime_ps": 10, "percent_of_heat": 4.3}, {"branch": 3, "at": "q = (0, 1/5, 1/5)", "equivalent_wavevectors": 4, "frequency_cm-1": 49, "speed_km_per_s": 4.5, "lifetime_ps": 7.2, "percent_of_heat": 3.4}, {"branch": 1, "at": "q = (0, 1/5, 0)", "equivalent_wavevectors": 2, "frequency_cm-1": 19, "speed_km_per_s": 2.6, "lifetime_ps": 34, "percent_of_heat": 3.1}, {"branch": 1, "at": "q = (1/7, 0, 1/5)", "equivalent_wavevectors": 4, "frequency_cm-1": 28, "speed_km_per_s": 2.4, "lifetime_ps": 19, "percent_of_heat": 3.0}, {"branch": 2, "at": "q = (0, 1/5, 1/5)", "equivalent_wavevectors": 4, "frequency_cm-1": 28, "speed_km_per_s": 2.8, "lifetime_ps": 17, "percent_of_heat": 2.9}, {"branch": 2, "at": "q = (1/7, 1/5, 1/5)", "equivalent_wavevectors": 8, "frequency_cm-1": 36, "speed_km_per_s": 2.5, "lifetime_ps": 9.5, "percent_of_heat": 2.8}], "heat_capacity_weighted_anharmonic_linewidth_percent_of_frequency": 5.3, "cubic_forces_at_classical_thermal_displacements_percent_of_harmonic": 21, "four_phonon_percent_of_heat_carrying_phonons_scattering": 8, "tunnelling_percent_of_conductivity": 32}, "structure": {"cell": {"a": 5.286, "b": 9.15, "c": 10.015}, "sites": [["Gd", "4a", 0.0218, 0.1037, 0.4648], ["Gd", "4a", 0.0342, 0.2194, 0.8711], ["W", "4a", 0.0405, 0.4954, 0.3482], ["O", "4a", 0.077, 0.8464, 0.0288], ["O", "4a", 0.1731, 0.9519, 0.2924], ["O", "4a", 0.1872, 0.6364, 0.8201], ["O", "4a", 0.1897, 0.6383, 0.2379], ["O", "4a", 0.226, 0.112, 0.0668], ["O", "4a", 0.2495, 0.5897, 0.492]], "relaxed_in": "r²SCAN", "starting_structure": "a calculated one from the Materials Project"}, "ground_state": {"method": "r²SCAN", "program": "dft", "energy_above_hull_meV_per_atom": 8, "magnetic_order": "antiferromagnetic", "kind_of_order_is_decided_in_this_method": false}, "notes_on_the_results": {"notes": ["The conductivity would be 6% higher without four-phonon scattering, and unchanged in the relaxation-time approximation.", "Our own correction for the longest sound waves, which phono3py's mesh samples poorly, gives 13% of the conductivity.", "At 600 K its phonons are strongly damped. Heat then also shifts their frequencies, which is left out, and can change the value by a third or more.", "A separate calculation of its harmonic spectrum, by frozen waves, found no imaginary mode at its own wavevectors.", "The remaining notes are on the crystal's structure and ground state.", "The crystal lies 8 meV per atom above another structure of this formula, one built by analogy with a form of Sm₂WO₆, in space group P2/c.", "The magnetic order is undecided, since the lowest states are too close to rank with confidence."]}, "run_times": {"this_property": ["Drawing of randomly displaced supercells: 4 s on 4 vCPUs (AMD EPYC).", "r²SCAN single point, 74 runs (spin-polarised): from 32 s (180 atoms, 1 k-point) to 2.4 min (180 atoms, 4 k-points) on 16 vCPUs (AMD EPYC), summing to 97 min.", "PBEsol+U single point (36 atoms, 24 k-points, spin-polarised): 71 s on 4 vCPUs (AMD EPYC).", "PBEsol+U single point (36 atoms, 90 k-points, spin-polarised): 59 s on 16 vCPUs (AMD EPYC).", "PBEsol+U relaxation (36 atoms, 24 k-points, spin-polarised, 6 steps): 50 s on 16 vCPUs (Intel Xeon).", "PBEsol+U single point with band energies, 3 runs (36 atoms, 90 k-points, spin-polarised): from 88 s (bands at 20 k-points) to 9.9 min (bands at 76 k-points) on 16 vCPUs, summing to 13 min.", "PBEsol+U DFPT permittivity and Born charges with their ground state (36 atoms, 24 k-points, 96-point k-mesh for the field's response in a reduced basis, spin-polarised): 12 min on 16 vCPUs (AMD EPYC).", "phono3py and FourPhonon, phonon Boltzmann transport with three-phonon scattering and randomly sampled four-phonon processes, after a fit of force constants to given forces (36 atoms, 175 three-phonon q-points): 9.3 min on 16 vCPUs (Intel Xeon).", "Together these used 36 vCPU-hours."]}}